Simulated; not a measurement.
{"formula": "Na4Ca2SiAs4", "space_group": "Cc", "property": "relaxed structure and formation energy", "method": {"name": "r²SCAN+rVV10", "program": "dft"}, "notes": ["A learned potential took the relaxation's first steps, and DFT finished it. No distortion of lower symmetry was looked for, except any that an order of spins or orbitals brings, so the crystal may be unstable against one.", "The hull is built from a list of measured and predicted phases of these elements, in the same method. Most of those were relaxed by a learned potential and then loosely by DFT, which in a few left the potential's cell as it was.", "A label such as Na1 counts that element's sites, in the structure's order.", "Our list of phases has no other structure of this formula, so none was compared.", "The relaxed crystal is itself among the listed phases, one from the Materials Project."], "caution": "Some of these results are doubtful; see the notes after them.", "values": {"formation_energy_eV_per_atom": -0.846, "energy_above_hull_meV_per_atom": 0, "cohesive_energy_eV_per_atom": 3.21, "band_gap_eV": 0.92, "gap_is_direct": true, "least_direct_gap_eV": 0.92, "density_g_per_cm3": 3.11, "volume_Å3_per_atom": 24.3, "magnetic_order": "none", "dimensions_of_bonding": 3, "is_polar": true, "nearest_neighbours_Å": {"Si–As": 2.35, "Na–As": 2.85, "Ca–As": 2.97}, "neighbours": {"Na1 and Na2": "4 As at 2.85 to 3.09 Å [NaAs₄, with angles of 77 to 143°]", "Na3": "6 As at 2.99 to 3.48 Å, 1 Si at 3.23 Å and 4 Na (2 at 3.25, 1 at 3.43 and 1 at 3.52 Å) [NaAs₆ octahedron, uneven bonds, angles 70 to 102°]", "Na4": "4 As at 2.93 to 3.09 Å [NaAs₄, with angles of 79 to 137°]", "Ca1": "6 As at 2.97 to 3.38 Å, 1 Si at 3.17 Å and 2 Na at 3.37 and 3.40 Å [CaAs₆ octahedron, uneven bonds, angles 72 to 100°]", "Ca2": "6 As (5 at 2.99 to 3.11 and 1 at 3.56 Å), 2 Si at 3.20 and 3.51 Å and 6 Na at 3.39 to 3.68 Å [CaAs₆ octahedron, uneven bonds, angles 70 to 101°]", "Si": "4 As at 2.35 to 2.40 Å [SiAs₄ tetrahedron, angles 106 to 112°]", "As1 and As4": "1 Si at 2.38 to 2.40 Å, 4 Na at 2.88 to 3.33 Å and 3 Ca at 2.97 to 3.19 Å", "As2": "1 Si at 2.35 Å, 5 Na at 2.85 to 3.26 Å and 2 Ca at 2.99 and 3.10 Å", "As3": "1 Si at 2.39 Å, 5 Na (4 at 2.99 to 3.09 and 1 at 3.48 Å) and 4 Ca at 3.00 to 3.56 Å"}, "shortest_distances_of_other_pairs_Å": {"Ca–Ca": 3.63}, "lowest_mixture_of_other_formulas": [{"formula": "Na5SiAs3", "space_group": "P2_1/c", "share_of_atoms": 0.545, "formation_energy_eV_per_atom": -0.551, "structure_is_from": "the Materials Project"}, {"formula": "Ca4SiAs4", "space_group": "P-43n", "share_of_atoms": 0.273, "formation_energy_eV_per_atom": -1.211, "structure_is_by_analogy": true}, {"formula": "NaCaAs", "space_group": "Pnma", "share_of_atoms": 0.182, "formation_energy_eV_per_atom": -1.048, "structure_is_from": "our own calculations"}], "energy_above_that_mixture_meV_per_atom": -24}, "structure": {"cell": {"a": 9.344, "b": 16.105, "c": 7.108, "beta": 92.06}, "sites": [["Na", "4a", 0, 0.0726, 0], ["Na", "4a", 0.0787, 0.4241, 0.5484], ["Na", "4a", 0.0781, 0.2353, 0.7102], ["Na", "4a", 0.2939, 0.3538, 0.0251], ["Ca", "4a", 0.2853, 0.0235, 0.7065], ["Ca", "4a", 0.5016, 0.2383, 0.711], ["Si", "4a", 0.293, 0.1662, 0.3235], ["As", "4a", 0.0804, 0.0956, 0.4136], ["As", "4a", 0.2853, 0.3044, 0.429], ["As", "4a", 0.2912, 0.1626, 0.988], ["As", "4a", 0.4966, 0.0936, 0.4476]], "relaxed_in": "r²SCAN+rVV10", "before_relaxation": {"source": "a calculated one from the Materials Project", "space_group": "Cc", "cell": {"a": 9.52, "b": 16.328, "c": 7.166, "beta": 91.75}, "sites": [["Na", "4a", 0, 0.0729, 0], ["Na", "4a", 0.0709, 0.4237, 0.5225], ["Na", "4a", 0.0749, 0.236, 0.701], ["Na", "4a", 0.2912, 0.3536, 0.0125], ["Ca", "4a", 0.2827, 0.0238, 0.6977], ["Ca", "4a", 0.4989, 0.2385, 0.6993], ["Si", "4a", 0.2896, 0.1667, 0.3145], ["As", "4a", 0.0799, 0.0961, 0.408], ["As", "4a", 0.283, 0.3051, 0.4196], ["As", "4a", 0.2866, 0.1632, 0.9778], ["As", "4a", 0.4923, 0.0942, 0.4361]]}}, "notes_on_the_results": {"notes": ["Through its 4 to 6 As, each Na shares faces with 0 to 2 Na, 1 to 2 Ca and 0 to 1 Si, edges with 0 to 2 Na, 1 to 4 Ca and 1 Si, and corners with 9 to 12 Na (Na–As–Na 86 to 151°), 4 to 7 Ca and 1 to 2 Si. Through its 6 As, Ca1 shares faces with 2 Na, 2 Ca and 1 Si, edges with 4 Na, 2 Ca and 1 Si, and corners with 12 Na, 4 Ca (Ca–As–Ca 129 to 143°) and 1 Si. Through its 6 As, Ca2 shares faces with 4 Na and 1 Si, edges with 4 Na, 2 Ca and 1 Si, and corners with 8 Na, 8 Ca (Ca–As–Ca 128 to 143°) and 1 Si. Through its 4 As, Si shares faces with 1 Na and 2 Ca, edges with 4 Na and 2 Ca, and corners with 7 Na and 2 Ca.", "The formation energy is relative to bcc Na, fcc Ca, diamond Si and grey As.", "No moments survive from a start with parallel spins.", "The band gap is direct, at Γ.", "At its size, the gap in r²SCAN+rVV10 is typically 20 to 40% too narrow, by our tests, and can be under half the real one."], "on_the_method": {"known_error": "On compounds with a large volume per atom in our tests, it missed measured formation enthalpies by 0.06 eV per atom and volumes by 1.7% on average. Its competing phases and elements may have used any of our builds. Put on one zero, their energies agreed within 0.13 meV per atom in nine of ten, but about one magnetic run in fifty ended in another state."}}, "run_times": {"relaxation_and_ground_state": ["The learned potential PET-MAD, first guess at the structure, which DFT may not use (22 atoms): 14 s on 4 vCPUs (AMD EPYC).", "r²SCAN+rVV10 single point, 2 runs (22 atoms): 19 s (24 k-points, spin-polarised) and 26 s (80 k-points) on 16 vCPUs (Intel Xeon).", "r²SCAN+rVV10 relaxation (22 atoms, 36 k-points, 5 steps): 39 s on 16 vCPUs (Intel Xeon).", "r²SCAN+rVV10 single point with band energies, 2 runs (22 atoms, 48 k-points): 29 s (bands at 5 k-points) and 94 s (bands at 92 k-points) on 16 vCPUs (Intel Xeon).", "Together these used 56 vCPU-minutes."]}}